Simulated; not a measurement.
{"formula": "Pd0.733Zn0.267Cu", "space_group": "Pm-3m", "property": "random alloy", "of": {"alloy": "Pd1-xZnxCu", "x": 0.267}, "method": {"name": "r²SCAN on a special quasirandom cell of 60 atoms, at 0 K and without the entropy of mixing", "program": "The DFT code, and icet 4.0 for the arrangement", "known_error": "We have no test on such alloys, and in our tests on eight alloys of two metals, the mixing energy missed the measured or fitted one by 17 meV per atom on average, and by 48 in Cu–Au."}, "notes": ["Neither end member was found to have moments, and the cell was calculated without spin.", "The distances are means over each shared site's 8 nearest atoms in the structure that is given, and leave out any bond that the cell has formed since.", "The formation energy is relative to fcc Pd (ferromagnetic in r²SCAN, unlike the real metal; the moments lower it by about 10 meV per atom), hcp Zn and fcc Cu.", "Our list of phases has no other structure of this formula, so none was compared."], "caution": "Some of these results are doubtful; see the notes after them.", "structure": {"cell": {"a": 2.979}, "sites": [[{"Pd": 0.733, "Zn": 0.267}, "1a", 0, 0, 0], ["Cu", "1b", 0.5, 0.5, 0.5]], "relaxed_in": "r²SCAN", "starting_structure": "one between the relaxed PdCu and CuZn, both begun in the structure of PdCu, which is a measured one from the Crystallography Open Database"}, "values": {"mixing_energy_meV_per_atom": -56.5, "interaction_parameter_eV_per_shared_site": -0.578, "formation_energy_eV_per_atom": -0.176, "density_g_per_cm3": 10.13, "volume_Å3_per_atom": 13.04, "volume_above_vegards_law_percent": 1.5, "mean_lengths_of_the_given_structures_bonds_Å": {"Pd–Cu": 2.62, "Zn–Cu": 2.61}}, "ground_state": {"method": "r²SCAN", "program": "dft", "energy_above_hull_meV_per_atom": 89}, "notes_on_the_results": {"notes": ["The cell didn't keep the structure that is given, since its atoms lie 0.32 Å (rms) from their sites and it was strained by 10%, so its values are those of a distorted form.", "Among measured and predicted phases the hull is of Pd2CuZn (Fm-3m), PdCu3 (P4/mmm) and Cu, and lies 146 meV per atom below the end members in this structure, from which the mixing energy is taken.", "The mixing energy takes the end members on the cell's own k-points, and would be −57.2 meV per atom with them on their usual meshes. In our tests on small cells of metals, the k-points left errors of up to 4 meV per atom in the mixing energy.", "The structure is the supercell's average, in PdCu's symmetry, and the atoms lie up to 0.43 Å from its sites. A learned potential took the relaxation's first steps, and DFT finished it."]}, "run_times": {"this_property": ["r²SCAN single point, 10 runs (2 atoms): from 1 s (2,048 k-points, light settings) to 40 s (3,600 k-points) on 4 vCPUs, summing to 1.7 min.", "r²SCAN single point (60 atoms, 120 k-points): 21 min on 16 vCPUs (AMD EPYC).", "r²SCAN relaxation, 4 runs (2 atoms): from 5 s (3,456 k-points, 3 steps) to 22 s (8,788 k-points, 4 steps) on 4 vCPUs (Intel Xeon), summing to 46 s.", "r²SCAN relaxation (60 atoms, 60 k-points, 4 steps): 36 min on 16 vCPUs (AMD EPYC).", "r²SCAN single point with band energies, 2 runs (2 atoms, bands at 288 k-points): 3 s (13×13×13 k-mesh) and 4 s (2,048 k-points) on 4 vCPUs (Intel Xeon).", "The learned potential PET-MAD, first guess at the structure, which DFT may not use (2 atoms): 13 s on 4 vCPUs (AMD EPYC).", "The learned potential PET-MAD, relaxations of the shaken end members, with the choice of their supercell (60 atoms): 32 s on 4 vCPUs (AMD EPYC).", "icet and the learned potential PET-MAD, search for a special quasirandom structure, and its relaxation to start DFT from (60 atoms): 88 s on 4 vCPUs (AMD EPYC).", "Together these used 15 vCPU-hours.", "Its runs, timed or not, include those on its pure end members."]}}